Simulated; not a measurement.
{"formula": "RbNaSrCl4", "space_group": "P2_1/m", "property": "electric field gradients and quadrupole couplings", "method": {"name": "r²SCAN+rVV10", "program": "dft", "known_error": "In our tests on 74 crystals, 83 quadrupole couplings of various elements lay typically 10% from the measured ones, and within 25% four times in five, though small ones can be far off."}, "notes": ["The gradients are for atoms at rest. Vzz is the tensor's principal value of largest size. A coupling is the size of eQVzz/h, for the isotope's tabulated quadrupole moment Q (Stone, IAEA, INDC(NDS)-0833, 2021). A site's number counts its element's sites in the structure's order.", "The remaining notes are on the crystal's structure and ground state.", "The gap of a halide in r²SCAN+rVV10 is typically 25 to 35% too narrow, by our tests."], "values": {"sites": {"Rb": {"Vzz_1e21_V_per_m2": -3.77, "asymmetry": 0.04, "isotope": "87Rb", "quadrupole_coupling_size_MHz": 12.2, "highest_NQR_line_MHz": 6.09}, "Na": {"Vzz_1e21_V_per_m2": -1.1, "asymmetry": 0.33, "isotope": "23Na", "quadrupole_coupling_size_MHz": 2.77, "highest_NQR_line_MHz": 1.41}, "Sr": {"Vzz_1e21_V_per_m2": 5.18, "asymmetry": 0.79, "isotope": "87Sr", "quadrupole_coupling_size_MHz": 38.2, "highest_NQR_line_MHz": 6.04}, "Cl1": {"Vzz_1e21_V_per_m2": 1.08, "asymmetry": 0.18, "Vzz_axis": "towards a neighbouring Sr", "isotope": "35Cl", "quadrupole_coupling_size_MHz": 2.13, "highest_NQR_line_MHz": 1.07}, "Cl2": {"Vzz_1e21_V_per_m2": -0.45, "asymmetry": 0.43, "Vzz_axis": "along b", "isotope": "35Cl", "quadrupole_coupling_size_MHz": 0.898, "highest_NQR_line_MHz": 0.463}, "Cl3": {"Vzz_1e21_V_per_m2": -2.25, "asymmetry": 0.08, "Vzz_axis": "at 49° to its shortest bond (to Na)", "isotope": "35Cl", "quadrupole_coupling_size_MHz": 4.45, "highest_NQR_line_MHz": 2.23}}}, "structure": {"cell": {"a": 7.333, "b": 6.976, "c": 8.512, "beta": 101.67}, "sites": [["Rb", "2e", 0.1462, 0.25, 0.0742], ["Na", "2e", 0.38, 0.25, 0.7095], ["Sr", "2e", 0.8169, 0.25, 0.5428], ["Cl", "2e", 0.4211, 0.25, 0.412], ["Cl", "2e", 0.7238, 0.25, 0.8588], ["Cl", "4f", 0.1112, -0.0015, 0.7142]], "relaxed_in": "r²SCAN+rVV10", "starting_structure": "a calculated one from the Alexandria database"}, "ground_state": {"method": "r²SCAN+rVV10", "program": "dft", "energy_above_hull_meV_per_atom": 100, "magnetic_order": "none"}, "notes_on_the_results": {"notes": ["By Löwdin's projections, Cl1's p orbital along the axis of Vzz holds 1.87 electrons, and the two across it 1.90 each on average; Cl2's p orbital along the axis of Vzz holds 1.92 electrons, and the two across it 1.89 each on average; Cl3's p orbital along the axis of Vzz holds 1.88 electrons, and the two across it 1.87 each on average. These counts move charge from anions to cations, so they compare only between sites with like neighbours, and to about 0.03 electron. In our tests an imbalance of under 0.2 electron followed the gradient poorly."]}, "run_times": {"this_property": ["r²SCAN+rVV10 single point with electric field gradients (14 atoms, 90 k-points): 12 s on 16 vCPUs (Intel Xeon).", "r²SCAN+rVV10 single point (14 atoms, 90 k-points): 16 s on 16 vCPUs (Intel Xeon).", "Together these used 7.5 vCPU-minutes."]}}